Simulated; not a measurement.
{"formula": "TlAuCl4", "space_group": "C2/c", "property": "refractive index and optical absorption", "method": {"name": "r²SCAN+rVV10 by independent particles, moved to HSE06's gap, without excitons, local fields, phonons or spin–orbit coupling", "program": "dft", "known_error": "In our tests on 54 crystals with direct gaps over 1.2 eV, it missed the refractive index measured below the gap by 3% on average, while Abbe numbers were about a quarter too high, and absorption near the edge was often only half the measured."}, "notes": ["If p, d or f levels of Tl and Au form a band edge, spin–orbit coupling mixes them, which can brighten a weak or forbidden transition, though not one that parity forbids, and can shrink the spread between polarisations.", "The onsets share the error of HSE06's gap. In our tests on 150 semiconductors to which it gave 1 to 4 eV, HSE06 missed the measured gap by 0.3 eV on average, and was up to about 1 eV too narrow in ionic ones.", "In our tests on five halides of Tl or Pb, HSE06's gap with the coupling was 0.4 to 1.0 eV narrower than the measured one.", "Coordinates of k are in the reciprocal axes of the conventional cell.", "The remaining notes are on the crystal's structure and ground state.", "In our tests on compounds of Rh, Ir, Pd, Pt or Au with oxygen or a halogen, the gap in r²SCAN+rVV10 was typically 30 to 50% narrower than HSE06's, which may itself be too wide."], "values": {"refractive_index_at_long_wavelengths": 2.13, "electronic_permittivity": 4.55, "refractive_index_at_589_nm": 2.27, "refractive_index_at_589_nm_by_polarisation": {"at 8° from c": 2.17, "along b": 2.25, "nearly perpendicular to the bc plane": 2.39}, "birefringence_at_long_wavelengths": 0.175, "birefringence_at_589_nm": 0.224, "abbe_number": null, "onset_of_direct_absorption_at_1_per_μm_eV": 2.55, "onset_above_band_gap_eV": 0.09, "onset_of_direct_absorption_at_10_per_μm_eV": 3.05, "direct_absorption_at_589_nm_per_μm": 0, "efficiency_of_an_ideal_solar_cell_0.5_μm_thick_by_direct_absorption_percent": 10.6}, "structure": {"cell": {"a": 11.974, "b": 5.681, "c": 9.704, "beta": 100.42}, "sites": [["Tl", "4e", 0, 0.2348, 0.25], ["Au", "4c", 0.25, 0.25, 0], ["Cl", "8f", 0.0569, 0.2568, 0.9276], ["Cl", "8f", 0.2307, 0.0571, 0.6495]], "relaxed_in": "r²SCAN+rVV10", "starting_structure": "a measured one from the Crystallography Open Database"}, "ground_state": {"method": "r²SCAN+rVV10", "program": "dft", "energy_above_hull_meV_per_atom": 0, "magnetic_order": "none"}, "notes_on_the_results": {"notes": ["Every transition is moved up by 0.80 eV, which makes the least direct gap 2.46 eV, as in HSE06. That is also its band gap.", "The transition across r²SCAN+rVV10's least direct gap, at the zone-boundary point k = (1, 0, 0), is forbidden or nearly so: its Kane energy 2|p|²/m is under 0.01 eV. The first transition at that point whose mean Kane energy is 1 eV or more lies 2.79 eV higher.", "Some polarisation reaches 1 per μm at 2.52 eV, and at 2.66 eV all of them do, a spread of 0.14 eV. The first polarisation lies at 44° from c and the last along b, 90° apart.", "Up to 9 eV, the mean ε₂, smoothed, has peaks of 3.2 at 3.8 eV, 2.9 at 4.3 eV, 5.2 at 5.7 eV and 6.2 at 7.5 eV.", "The mean index rises by 0.1939 from 656 to 486 nm, for an Abbe number of 6.6, which doesn't count, since the crystal absorbs at or near those wavelengths.", "Sunlight (AM1.5G) offers 6.7 mA/cm² above the band gap of 2.46 eV, of which a film 500 nm thick on a mirror, with no reflection at its front, absorbs 5.3. With only the radiative loss of a perfect absorber with that gap, a film's efficiency would be 10.6%."]}, "run_times": {"this_property": ["HSE06 single point with band energies (12 atoms, 30 k-points, bands at 4 k-points): 22 s on 16 vCPUs (AMD EPYC).", "r²SCAN+rVV10 single point with independent-particle optics, 2 runs (12 atoms, 60 k-points): 35 s (1 k-point for the optics, 22 empty bands) and 7.0 min (59 empty bands) on 4 vCPUs (AMD EPYC).", "Together these used 36 vCPU-minutes."]}}